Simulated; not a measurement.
{"material": "amorphous Dy₀.₈Hf₀.₂O₁.₆ on 4H-SiC", "family": "amorphous insulators on GaN and silicon carbide", "design": {"channel": "4H-SiC", "host": "Dy", "guest": "Hf", "share": 0.2, "nitrogen": 0}, "what": "one cell of amorphous Dy₀.₈Hf₀.₂O₁.₆", "formula": "Dy32Hf8O64", "method": "Quenched from the melt with the learned potential PET-MAD, which also gave the vibrations, and relaxed with its cell in r²SCAN (our DFT code). The gap with vibrations is from one snapshot, so its difference from the gap at rest is noisy. A gap is at Γ. It passes over one filled level for every 20 anions, and up to as many empty ones that are spread over fewer than ten atoms. The optical permittivity is from r²SCAN in VASP.", "check_against_measurements": {"summary": "Barriers for holes were compared with 18 photoemission values from three groups, mostly of simple oxides on GaN. A change of insulator within one group's values was 0.63 eV off, against 1.03 eV for predicting no change, but among the metal oxides alone it was hardly better than predicting no change. Barriers for electrons failed the same check (1.6 eV off, no better than no change), and oxynitrides, the interface's own dipole and the other properties are unchecked.", "properties": {"barrier for holes": {"bar": "missed, with an error in a change of 0.63 eV, where 0.5 was allowed and predicting no change gives 1.03", "least_change_taken_as_resolved": "0.65 eV"}}, "failed": {"barrier for electrons": "an error in a change of 1.63 eV, against a bar of 0.50 and 1.60 for predicting no change"}}, "known_limit": "Against 12 measured cases on GaN and SiC, ten of this method's conduction edges were within about 0.8 eV, as often high as low. MgO's was about 3 eV too low, and that of an oxide of Al and Ti 1.5 eV too high. So a change in the barrier for electrons between insulators was no better than predicting none. Where our DFT code holds a lanthanide's 4f shell in the core, it uses pslibrary's PAW files with an added f projector. That projector was set by agreement with VASP, so a repeat in VASP isn't wholly independent.", "caveats": ["The learned potential treated Dy as Y. DFT has Dy with its 4f shell in the core, so the edges leave out any 4f levels.", "By our own rule, a cell is partly crystallised if its cations' strongest Bragg peak is over half a perfect crystal's. Glassy ones have 0.15 to 0.4 of it, and some lie between.", "The hybrid's gaps of these glasses can miss those of real films by about 2 eV either way. Silica's is 9.9 eV against a measured 8.9 (Afanas'ev and Stesmans, 2000), and MgO's barriers on GaN are 2.3 eV for holes and 0.1 for electrons, against a measured 1.2 and 2.8 (Supardan and colleagues, 2019)."], "quench_ps": 13.8, "partly_crystallised": false, "density_g_cm3": 8.324, "optical_permittivity_zz": 3.872, "gap_ev": {"r2scan": 3.542, "hse06": 4.571, "dielectric_dependent_pbe0": 5.383, "dielectric_dependent_pbe0_with_vibrations": 5.045}, "cations": {"Dy": {"anions_around": 6.188, "median_bond_angstrom": 2.274}, "Hf": {"anions_around": 6.0, "median_bond_angstrom": 2.091}}, "largest_force_left_ev_angstrom": 0.025, "structure_from_learned_potential": {"lattice_angstrom": [[11.55, 0.0, 0.0], [0.0, 11.55, 0.0], [0.0, 0.0, 11.55]], "sites_fractional": [["O", 0.989, 0.6408, 0.0707], ["O", 0.6816, 0.9525, 0.7844], ["O", 0.2113, 0.228, 0.1984], ["O", 0.4917, 0.7585, 0.7969], ["O", 0.4688, 0.6604, 0.2579], ["O", 0.5307, 0.8077, 0.5353], ["Hf", 0.575, 0.8585, 0.9058], ["Hf", 0.4108, 0.5205, 0.3479], ["Dy", 0.4605, 0.6411, 0.6155], ["O", 0.5478, 0.5494, 0.466], ["Dy", 0.7627, 0.2057, 0.0101], ["O", 0.643, 0.025, 0.5684], ["O", 0.2916, 0.1851, 0.9601], ["Dy", 0.7764, 0.4623, 0.2776], ["Dy", 0.3346, 0.8979, 0.7566], ["O", 0.6972, 0.3188, 0.3865], ["Dy", 0.0604, 0.9241, 0.6619], ["Hf", 0.7147, 0.1661, 0.4826], ["O", 0.3079, 0.588, 0.7121], ["O", 0.5557, 0.4775, 0.7198], ["Dy", 0.9796, 0.3959, 0.4776], ["Dy", 0.4762, 0.9831, 0.4581], ["Dy", 0.9965, 0.2772, 0.1816], ["O", 0.6084, 0.1432, 0.1213], ["O", 0.7947, 0.7711, 0.4655], ["O", 0.9997, 0.1657, 0.0117], ["Dy", 0.2604, 0.3758, 0.0625], ["O", 0.4069, 0.0541, 0.6405], ["O", 0.7365, 0.6485, 0.2351], ["O", 0.0357, 0.5039, 0.6233], ["Dy", 0.706, 0.85, 0.613], ["O", 0.2676, 0.1264, 0.4194], ["O", 0.6911, 0.6603, 0.6527], ["O", 0.9532, 0.0408, 0.7966], ["Hf", 0.1426, 0.1202, 0.9123], ["O", 0.3329, 0.9042, 0.3637], ["Dy", 0.2376, 0.1534, 0.6165], ["O", 0.894, 0.8236, 0.703], ["O", 0.3981, 0.024, 0.1391], ["Dy", 0.5702, 0.1032, 0.7283], ["O", 0.044, 0.9011, 0.4745], ["O", 0.256, 0.7912, 0.8884], ["O", 0.12, 0.2568, 0.7784], ["Dy", 0.5805, 0.5928, 0.1116], ["Dy", 0.3402, 0.6219, 0.8961], ["Dy", 0.5435, 0.2747, 0.2576], ["Dy", 0.2266, 0.0245, 0.2276], ["O", 0.2267, 0.8364, 0.6182], ["O", 0.8557, 0.5506, 0.7975], ["O", 0.5846, 0.1186, 0.366], ["Dy", 0.941, 0.2155, 0.7284], ["O", 0.54, 0.7832, 0.0548], ["Dy", 0.4849, 0.3784, 0.8684], ["Dy", 0.1375, 0.7843, 0.027], ["O", 0.5726, 0.458, 0.2384], ["O", 0.4458, 0.3063, 0.075], ["O", 0.4702, 0.998, 0.8899], ["O", 0.2282, 0.8234, 0.1823], ["O", 0.5727, 0.2102, 0.891], ["O", 0.5779, 0.8837, 0.3046], ["O", 0.8211, 0.5018, 0.4925], ["O", 0.7923, 0.0173, 0.99], ["Dy", 0.1933, 0.4401, 0.7017], ["Dy", 0.9922, 0.0908, 0.4255], ["O", 0.8431, 0.3035, 0.8652], ["O", 0.9551, 0.8581, 0.9804], ["O", 0.966, 0.4492, 0.2921], ["Hf", 0.9532, 0.0087, 0.0965], ["O", 0.734, 0.7763, 0.9075], ["Dy", 0.7032, 0.0164, 0.2392], ["Hf", 0.4561, 0.1349, 0.0197], ["O", 0.3042, 0.4209, 0.8751], ["Hf", 0.2419, 0.2881, 0.3638], ["O", 0.0707, 0.405, 0.0658], ["O", 0.0604, 0.2587, 0.3692], ["O", 0.8767, 0.2377, 0.5431], ["O", 0.4125, 0.3404, 0.3783], ["Dy", 0.4182, 0.836, 0.1975], ["O", 0.1325, 0.9911, 0.037], ["O", 0.638, 0.2483, 0.6213], ["Dy", 0.9047, 0.4616, 0.9658], ["O", 0.8432, 0.8842, 0.1894], ["Dy", 0.6591, 0.4301, 0.562], ["O", 0.8134, 0.0396, 0.403], ["O", 0.3295, 0.623, 0.4601], ["O", 0.8538, 0.1336, 0.1795], ["O", 0.1962, 0.0234, 0.7766], ["O", 0.2376, 0.5915, 0.0522], ["Dy", 0.6285, 0.7174, 0.3799], ["Dy", 0.8848, 0.6284, 0.6315], ["Dy", 0.9313, 0.8223, 0.35], ["Dy", 0.2124, 0.7777, 0.437], ["O", 0.7451, 0.5631, 0.0123], ["Dy", 0.8281, 0.7284, 0.0743], ["O", 0.0647, 0.6913, 0.3431], ["O", 0.0378, 0.0055, 0.2546], ["O", 0.2144, 0.3329, 0.5445], ["O", 0.8229, 0.3587, 0.1169], ["Hf", 0.8463, 0.9172, 0.8553], ["Dy", 0.6768, 0.5979, 0.8302], ["O", 0.513, 0.5453, 0.9446], ["Dy", 0.1, 0.5629, 0.2044], ["O", 0.2567, 0.458, 0.2682], ["O", 0.063, 0.1013, 0.5968]]}, "structure_after_r2scan": {"lattice_angstrom": [[11.405, -0.128, -0.044], [-0.128, 11.626, -0.023], [-0.044, -0.023, 11.514]], "sites_fractional": [["O", 0.9891, 0.6429, 0.0701], ["O", 0.6852, 0.9541, 0.7841], ["O", 0.209, 0.2255, 0.1964], ["O", 0.4942, 0.7579, 0.7988], ["O", 0.4663, 0.661, 0.2587], ["O", 0.5297, 0.808, 0.5375], ["Hf", 0.5787, 0.8606, 0.9077], ["Hf", 0.4101, 0.5188, 0.3471], ["Dy", 0.4597, 0.6403, 0.6152], ["O", 0.5469, 0.5486, 0.4666], ["Dy", 0.7637, 0.2031, 0.0087], ["O", 0.6499, 0.0262, 0.5698], ["O", 0.2927, 0.1849, 0.9565], ["Dy", 0.7766, 0.4659, 0.2781], ["Dy", 0.3381, 0.8968, 0.7559], ["O", 0.6979, 0.321, 0.3853], ["Dy", 0.0636, 0.9214, 0.6601], ["Hf", 0.716, 0.1692, 0.4818], ["O", 0.3057, 0.5887, 0.7125], ["O", 0.5502, 0.4767, 0.7195], ["Dy", 0.9798, 0.3982, 0.4774], ["Dy", 0.4806, 0.9807, 0.4609], ["Dy", 0.9926, 0.2808, 0.1803], ["O", 0.609, 0.1433, 0.1217], ["O", 0.7963, 0.774, 0.4663], ["O", 0.0005, 0.1646, 0.0125], ["Dy", 0.2589, 0.3735, 0.0631], ["O", 0.4089, 0.0554, 0.6386], ["O", 0.7373, 0.6503, 0.2364], ["O", 0.0332, 0.5015, 0.6284], ["Dy", 0.7078, 0.85, 0.6141], ["O", 0.2489, 0.1245, 0.4195], ["O", 0.6881, 0.659, 0.6493], ["O", 0.9634, 0.0413, 0.8041], ["Hf", 0.1406, 0.1151, 0.9107], ["O", 0.3338, 0.9087, 0.3621], ["Dy", 0.2368, 0.1537, 0.6185], ["O", 0.8951, 0.8237, 0.7043], ["O", 0.3982, 0.0216, 0.1362], ["Dy", 0.5738, 0.1038, 0.7287], ["O", 0.0477, 0.9003, 0.4731], ["O", 0.2566, 0.7911, 0.8877], ["O", 0.1256, 0.2527, 0.7749], ["Dy", 0.5788, 0.5942, 0.1133], ["Dy", 0.3402, 0.6221, 0.896], ["Dy", 0.5438, 0.275, 0.2568], ["Dy", 0.228, 0.023, 0.2298], ["O", 0.2291, 0.8341, 0.6162], ["O", 0.8497, 0.5499, 0.7954], ["O", 0.5829, 0.1193, 0.366], ["Dy", 0.944, 0.2141, 0.7283], ["O", 0.5441, 0.7842, 0.0566], ["Dy", 0.4823, 0.3773, 0.8707], ["Dy", 0.1374, 0.7848, 0.0271], ["O", 0.569, 0.4602, 0.2401], ["O", 0.4469, 0.3059, 0.0755], ["O", 0.4739, 0.9979, 0.8887], ["O", 0.2254, 0.8219, 0.1867], ["O", 0.5759, 0.212, 0.8921], ["O", 0.5781, 0.8829, 0.3094], ["O", 0.8207, 0.5045, 0.4902], ["O", 0.7897, 0.0138, 0.9906], ["Dy", 0.193, 0.4379, 0.7015], ["Dy", 0.9978, 0.0907, 0.4234], ["O", 0.848, 0.3019, 0.8653], ["O", 0.9556, 0.8578, 0.9823], ["O", 0.9664, 0.4513, 0.2907], ["Hf", 0.9538, 0.0084, 0.0985], ["O", 0.7354, 0.7757, 0.905], ["Dy", 0.7031, 0.0175, 0.2398], ["Hf", 0.4563, 0.1345, 0.0178], ["O", 0.3011, 0.4224, 0.8768], ["Hf", 0.2381, 0.2861, 0.3622], ["O", 0.0686, 0.4089, 0.0644], ["O", 0.0551, 0.2617, 0.3658], ["O", 0.879, 0.2423, 0.5448], ["O", 0.4112, 0.3378, 0.3782], ["Dy", 0.4186, 0.8362, 0.1979], ["O", 0.1341, 0.9908, 0.0382], ["O", 0.6374, 0.2494, 0.6202], ["Dy", 0.9015, 0.4627, 0.9651], ["O", 0.8391, 0.8851, 0.1887], ["Dy", 0.6573, 0.4309, 0.5634], ["O", 0.8142, 0.0453, 0.4016], ["O", 0.3282, 0.6219, 0.4583], ["O", 0.8558, 0.1339, 0.1795], ["O", 0.2008, 0.021, 0.7744], ["O", 0.2396, 0.5954, 0.054], ["Dy", 0.6283, 0.717, 0.3815], ["Dy", 0.8841, 0.6286, 0.6311], ["Dy", 0.9331, 0.8215, 0.3473], ["Dy", 0.214, 0.778, 0.4342], ["O", 0.7433, 0.5637, 0.0128], ["Dy", 0.8273, 0.7293, 0.0735], ["O", 0.0629, 0.6896, 0.3447], ["O", 0.037, 0.9981, 0.2562], ["O", 0.2111, 0.3326, 0.5435], ["O", 0.819, 0.359, 0.1156], ["Hf", 0.85, 0.9173, 0.856], ["Dy", 0.6724, 0.6004, 0.8299], ["O", 0.5116, 0.5441, 0.9452], ["Dy", 0.1021, 0.5652, 0.203], ["O", 0.2546, 0.4542, 0.2652], ["O", 0.0593, 0.0981, 0.5994]]}, "run_times": ["r²SCAN and HSE06 on the channel's crystal in our DFT code (8 atoms): 8 s on 16 vCPUs (Intel Xeon).", "melt, quench and vibrations of the glass with PET-MAD, 6 runs (104 atoms): 1,430 to 1,929 s each on 4 vCPUs (AMD EPYC).", "r²SCAN relaxation of the glass in our DFT code, 6 runs (104 atoms): 166 to 786 s each on 16 vCPUs (AMD EPYC, Intel Xeon).", "levels of the glass in our DFT code, once with HSE06 and twice with dielectric-dependent PBE0, 6 runs (104 atoms): 301 to 602 s each on 16 vCPUs (AMD EPYC, Intel Xeon).", "melt and quench of the insulator on the channel with PET-MAD, 10 runs (271 atoms): 616 to 1,399 s each on 16 vCPUs (AMD EPYC, Intel Xeon).", "r²SCAN relaxation of the stack in our DFT code, 10 runs (367 atoms): 161 to 451 s each on 16 vCPUs (AMD EPYC)."]}